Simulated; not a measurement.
{"reaction": "Co(iPr-amd)2 + H2O → Co(OH)(iPr-amd) + HiPr-amd", "what": "Exchange of iPr-amd in bis(N,N'-diisopropylacetamidinato)cobalt with H2O, in the gas", "ligands": {"iPr-amd": "N,N'-diisopropylacetamidinato", "OH": "hydroxo"}, "about": "Each species is calculated as one uncharged molecule in vacuum, in its lowest form found, whatever its form in a real solid, liquid or vapour. Molecules are chosen to fill series, and some have never been made.", "series": ["Exchange of iPr-amd in M(iPr-amd)2 with H2O, in the gas", "Exchange of X in CoX2 with H2O, in the gas", "Exchange of iPr-amd in Co(iPr-amd)2 with a co-reactant, in the gas"], "method": {"program": "The DFT code, in Gaussian basis sets, with all electrons and scalar relativity (X2C).", "structures": "Shapes, conformers and spins were searched with the learned potential OrbMol-v2. The lowest few of each spin were then relaxed in PBE0-D3(BJ), which also gave the harmonic vibrations. That used x2c-TZVPPall on C and H, and the energies' basis on other atoms.", "energies": "Single points on those structures, each with a search for lower electronic states, in x2c-TZVPPall (quadruple zeta from K on) with added diffuse functions, and with no counterpoise correction. Open shells are unrestricted, and so is a singlet where that lowers it. Each species has the spin that is lowest in ωB97M-V, which is the main method. ωB97M(2) is a double hybrid. Its second-order term can fail badly for a partly filled d shell, above all in the first row.", "thermal_terms": "An ideal gas at 1 bar, of rigid rotors with PBE0-D3(BJ)'s unscaled harmonic vibrations. The entropy of modes under about 100 cm⁻¹ is damped by Grimme's formula. Only one conformer counts, so entropies and free energies of floppy molecules are rough. All the methods share these terms, and the spin–orbit shift.", "charges_and_bond_orders": "Intrinsic charges and spin populations come from the DFT code's own form of intrinsic atomic orbitals, and bond orders are Wiberg–Mayer indices in similar orbitals.", "spin_orbit_coupling": "Only degenerate radicals' first-order lowering is counted, from their PBE0 orbitals, or for a free atom from the DFT code's built-in PBE atom."}, "check_against_measurements": "This reaction counts as unchecked, as the check had too few cases like it. On 30 measured exchange enthalpies (nearly all the mean, per ligand, of replacing all of a centre's halides, methyls or hydrides with HF or water), ωB97M-V is off by a mean of 5 kJ/mol (11%), and passes the marks that were set beforehand.", "check_of_the_search": "Of 139 random reactions that were searched again, with 2.5 times the effort and other random starts, 0 of 263 species and 2 of 32 saddles came out over 4 kJ/mol lower. The largest fall in a barrier was 41 kJ/mol (13%). The reaction enthalpies moved by a mean of 0.1 kJ/mol (0.04%). That leaves out 1 whose repeat hadn't ended.", "products_less_reactants": {"enthalpy_at_298_K_kJ_per_mol": {"ωB97M-V": 69.2, "PBE0-D3(BJ)": 69.0, "r²SCAN-D4": 63.5, "ωB97M(2)": 73.6}, "agreement": "The 4 values agree on its sign. They span 10 kJ/mol, or 15% of ωB97M-V's.", "its_parts_kJ_per_mol": {"ωB97M-V electronic energy": 66.7, "spin–orbit shift": 0.0, "PBE0-D3(BJ) zero-point energy": 7.1, "heating to 298 K": -4.7}, "PBE0-D3(BJ)_entropy_at_298_K_J_per_mol_K": 59, "ωB97M-V_Gibbs_energy_at_1_bar_kJ_per_mol": {"298 K": 51, "500 K": 37, "700 K": 22}, "D3(BJ)_dispersion's_part_of_PBE0's_value_kJ_per_mol": 20.7}, "barrier": {"path": "One step, in the reactant's spin, in which one molecule of the co-reactant binds to the centre, and passes a hydrogen to the leaving ligand's donor atom. No other mechanism was searched, and one may be faster. Any complex of the two reactants isn't calculated here. Where a Lewis acid meets a base such as NH3 or H2O, the barrier from their complex can be higher by 100 kJ/mol or more.", "no_result": "In 32 tries the learned potential OrbMol-v2 found no saddle point that joins these reactants and products. That doesn't show that there is none."}, "species": [{"species": "Co(iPr-amd)2", "name": "bis(N,N'-diisopropylacetamidinato)cobalt", "formula": "C16H34CoN4", "spin": "quartet", "⟨S²⟩_in_ωB97M-V": 3.759, "spins_tried": ["doublet", "quartet"], "electronic_energies_of_other_low_spins_over_this_one_kJ_per_mol": {"doublet": {"ωB97M-V": 59.5, "PBE0-D3(BJ)": 60.4, "r²SCAN-D4": 37.2, "ωB97M(2)": 22.6}}, "starts_relaxed": {"by the learned potential": 98, "by DFT, until clearly higher": 4}, "in_PBE0-D3(BJ)": {"bonds_to_the_centre": [{"ligand": "iPr-amd", "count": 2, "binds": "by 2 of its 2 possible donor atoms", "distances_Å": {"Co–N": [2.012, 2.016]}, "sum_of_those_bonds'_orders": 0.69, "ligand's_intrinsic_charge_e": -0.59}], "angles_degrees": {"N–Co–N": [66, 134, 135, 136]}, "centre's_charge_e": {"intrinsic": 1.19, "Bader": 1.22}, "centre's_intrinsic_spin_population": 2.67, "dipole_moment_D": 0.09, "highest_filled_level_eV": -5.37, "orbital_gap_eV": 5.04, "zero_point_energy_kJ_per_mol": 1279.2, "entropy_at_298_K_J_per_mol_K": 772, "strongest_harmonic_infrared_bands_[cm⁻¹,km/mol]": [[1360, 192], [1460, 191], [1573, 1163], [3040, 188], [3119, 383]], "atoms_Å": "Co 0.000 0.000 0.000; C 3.150 0.797 -1.582; C 2.344 2.000 -1.123; C 3.024 2.693 0.052; N 1.020 1.557 -0.775; C -0.063 2.317 -0.751; C -0.120 3.748 -1.189; N -1.107 1.657 -0.277; C -2.446 2.180 -0.215; C -3.132 1.634 1.027; C -3.232 1.816 -1.471; H 3.211 0.060 -0.777; H 4.165 1.086 -1.862; H 2.673 0.318 -2.439; H 2.300 2.710 -1.962; H 4.037 3.013 -0.207; H 2.459 3.571 0.372; H 3.085 2.007 0.900; H -0.324 4.392 -0.331; H 0.814 4.069 -1.644; H -0.928 3.897 -1.906; H -2.421 3.275 -0.132; H -4.157 1.999 1.107; H -3.157 0.542 0.986; H -2.586 1.921 1.927; H -3.278 0.729 -1.573; H -4.253 2.203 -1.429; H -2.750 2.214 -2.366; C 0.171 -0.155 3.671; C 0.749 -1.334 2.905; C 2.272 -1.341 2.992; N 0.313 -1.261 1.536; C 0.045 -2.309 0.775; C 0.059 -3.720 1.277; N -0.241 -1.947 -0.466; C -0.688 -2.828 -1.511; C -2.182 -3.114 -1.395; C -0.363 -2.192 -2.852; H 0.488 -0.167 4.716; H 0.509 0.781 3.220; H -0.919 -0.169 3.635; H 0.376 -2.256 3.372; H 2.693 -2.191 2.451; H 2.670 -0.429 2.539; H 2.613 -1.389 4.029; H -0.741 -3.864 2.006; H -0.079 -4.438 0.472; H 1.001 -3.938 1.782; H -0.151 -3.786 -1.459; H -2.525 -3.768 -2.200; H -2.742 -2.177 -1.449; H -2.418 -3.590 -0.442; H -0.873 -1.230 -2.942; H 0.710 -2.012 -2.942; H -0.682 -2.829 -3.679"}}, {"species": "H2O", "name": "water", "formula": "H2O", "smiles": "O", "spin": "singlet"}, {"species": "Co(OH)(iPr-amd)", "name": "(N,N'-diisopropylacetamidinato)(hydroxo)cobalt", "formula": "C8H18CoN2O", "spin": "quartet", "⟨S²⟩_in_ωB97M-V": 3.762, "spins_tried": ["doublet", "quartet"], "electronic_energies_of_other_low_spins_over_this_one_kJ_per_mol": {"broken-symmetry doublet (a mixture of spins, with ⟨S²⟩ = 1.14 in ωB97M-V)": {"ωB97M-V": 67.4, "PBE0-D3(BJ)": 64.9, "r²SCAN-D4": 39.4, "ωB97M(2)": 43.4}}, "starts_relaxed": {"by the learned potential": 70, "by DFT, until clearly higher": 4}, "in_PBE0-D3(BJ)": {"bonds_to_the_centre": [{"ligand": "OH", "count": 1, "distances_Å": {"Co–O": 1.786}, "bond_order": 0.63, "relaxed_force_constant_N_per_m": 309, "ligand's_intrinsic_charge_e": -0.65}, {"ligand": "iPr-amd", "count": 1, "binds": "by 2 of its 2 possible donor atoms", "distances_Å": {"Co–N": [1.987, 1.999]}, "sum_of_those_bonds'_orders": 0.76, "ligand's_intrinsic_charge_e": -0.55}], "angles_degrees": {"N–Co–N": [67], "N–Co–O": [143, 148]}, "centre's_charge_e": {"intrinsic": 1.2, "Bader": 1.22}, "centre's_intrinsic_spin_population": 2.67, "dipole_moment_D": 3.98, "highest_filled_level_eV": -5.98, "orbital_gap_eV": 4.71, "zero_point_energy_kJ_per_mol": 673.6, "entropy_at_298_K_J_per_mol_K": 553, "strongest_harmonic_infrared_bands_[cm⁻¹,km/mol]": [[550, 145], [1458, 121], [1549, 187], [1562, 502], [3123, 158]], "atoms_Å": "Co 0.000 0.000 0.000; O 0.562 0.278 1.672; H 1.469 0.316 1.965; C -1.555 -3.338 -1.643; C -0.133 -2.791 -1.701; C 0.758 -3.484 -0.685; N -0.103 -1.371 -1.451; C -0.402 -0.433 -2.338; C -0.738 -0.683 -3.774; N -0.395 0.773 -1.787; C -0.641 1.999 -2.505; C -1.362 2.975 -1.591; C 0.663 2.599 -3.019; H -2.195 -2.859 -2.386; H -1.569 -4.416 -1.823; H -1.986 -3.150 -0.656; H 0.276 -3.001 -2.699; H 1.780 -3.110 -0.750; H 0.393 -3.292 0.327; H 0.769 -4.563 -0.847; H -1.798 -0.482 -3.946; H -0.170 -0.015 -4.421; H -0.534 -1.711 -4.062; H -1.292 1.800 -3.367; H -0.752 3.183 -0.709; H -1.557 3.920 -2.102; H -2.313 2.560 -1.254; H 0.481 3.525 -3.569; H 1.326 2.821 -2.180; H 1.184 1.904 -3.681"}}, {"species": "HiPr-amd", "name": "N,N'-diisopropylacetamidine", "formula": "C8H18N2", "smiles": "CC(=NC(C)C)NC(C)C", "spin": "singlet"}], "run_times": ["search over shapes, conformers and spins, with the learned potential OrbMol-v2, 4 runs (3 to 55 atoms): 13 to 1,505 s each on 4 vCPUs (AMD EPYC).", "PBE0-D3(BJ) relaxations and vibrations, in the DFT code (55 atoms): 5,958 s on 32 vCPUs (AMD EPYC).", "single points in four functionals, with PBE0's charges and bond orders, in the DFT code, 2 runs (55 atoms): 1,092 to 1,360 s each on 32 vCPUs (AMD EPYC).", "PBE0-D3(BJ) relaxations and vibrations, in the DFT code (3 atoms): 7 s on 4 vCPUs (AMD EPYC).", "single points in four functionals, with PBE0's charges and bond orders, in the DFT code (3 atoms): 13 s on 4 vCPUs (AMD EPYC).", "PBE0-D3(BJ) relaxations and vibrations, in the DFT code, 2 runs (28 to 30 atoms): 95 to 2,303 s each on 16 vCPUs (AMD EPYC).", "single points in four functionals, with PBE0's charges and bond orders, in the DFT code, 3 runs (28 to 30 atoms): 60 to 821 s each on 16 vCPUs (AMD EPYC).", "search for the saddle point, with the learned potential OrbMol-v2 (58 atoms): 4,569 s on 4 vCPUs (AMD EPYC)."]}